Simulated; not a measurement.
{"formula": "HfVB4", "space_group": "Immm", "property": "orbital make-up of the electronic states", "method": {"name": "r²SCAN, with Löwdin's projections of the states", "program": "our DFT code", "known_error": "In our tests on 61 crystals, our DFT code and VASP agreed within 0.05 eV on a centre and 1 point on a share nine times in ten, but another choice of orbitals often changes a share by 10 to 60% of itself, and typically moves a centre by 0.1 eV, or by 0.3 for an early metal's d and 0.7 for a metal's p."}, "notes": ["Our DFT code projects the states on free atoms' orbitals, made orthogonal by Löwdin's method, and our own script averages over energy, so counts and shares are approximate.", "A shell's centre is the mean energy of the middle 80% of its filled states, over all its element's atoms, and its marks are the means around their 10% and 90% points. Its count includes its share of the bonds, so a formally empty shell has one too.", "Energies are from the Fermi level, and states are counted down to −17 eV. A shell may have gaps between its marks, so its centre is a mean and needn't be a level. Weight in a distant band can pull a mark far out, and the centre too.", "Densities of states are of both spins, and are converged to about 5%, except beside narrow peaks and in dips. Those at the Fermi level are averaged over about 0.1 eV, so beside a steep edge they take in its tail.", "The rest of the states lies in shells that aren't named, such as most elements' outer s, or in no orbital, as between the atoms. Most metals' empty p shells aren't projected on, so their neighbours' counts and shares take in part of that weight.", "These states are calculated without spin–orbit coupling, which would split Hf 5d.", "The remaining notes are on the crystal's structure and ground state.", "r²SCAN can give a metal moments that are too large, or that the real one lacks, and can choose the wrong order."], "values": {"filled_shells": {"Hf 5d": {"electrons_per_atom": 3.1, "centre_eV": -4.81, "lower_mark_eV": -10.6, "upper_mark_eV": -1.5}, "V 3d": {"electrons_per_atom": 3.8, "centre_eV": -2.74, "lower_mark_eV": -6.7, "upper_mark_eV": -0.4}, "B 2p": {"electrons_per_atom": 2.5, "centre_eV": -5.57, "lower_mark_eV": -10.4, "upper_mark_eV": -2.8}}, "states_at_the_fermi_level_per_eV_per_atom": 0.26, "mean_states_per_eV_per_atom_in_ranges_from_the_fermi_level": {"−1.5 to 0 eV": 0.18, "−0.3 to 0 eV": 0.25, "0 to 0.3 eV": 0.3, "0 to 1.5 eV": 0.41}, "shares_at_the_fermi_level_percent": {"V 3d": 67, "B 2p": 17, "Hf 5d": 14, "the rest": 2}, "states_at_the_fermi_level_per_eV_per_atom_of_its_element": {"Hf 5d": 0.23, "V 3d": 1.06, "B 2p": 0.065}}, "structure": {"cell": {"a": 3.069, "b": 5.288, "c": 6.627}, "sites": [["Hf", "2a", 0, 0, 0], ["V", "2c", 0.5, 0.5, 0], ["B", "8l", 0, 0.334, 0.2478]], "relaxed_in": "r²SCAN", "starting_structure": "a calculated one from the Open Quantum Materials Database"}, "ground_state": {"method": "r²SCAN", "program": "our DFT code", "energy_above_hull_meV_per_atom": 77, "magnetic_order": "ferromagnetic"}, "notes_on_the_results": {"notes": ["Within 1.5 eV of the Fermi level the density of states, per eV and atom and averaged over about 0.1 eV, is highest (0.55) at +1.40 eV. Within 1.5 eV of the Fermi level it is lowest (0.11) at −1.05 eV.", "The remaining notes are on the crystal's structure and ground state.", "Another structure of this formula, one built by analogy with a form of HfTaB₄, in space group P6/mmm, lies 36 meV per atom below the crystal."]}, "run_times": {"this_property": ["Our DFT code, r²SCAN single point with density of states (6 atoms, 13×13×13 k-mesh, 25×25×25 k-mesh for the density of states, spin-polarised): 51 s on 16 vCPUs (Intel Xeon)."]}}